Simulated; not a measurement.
{"formula": "Ba2SrF6", "space_group": "Immm", "property": "electric field gradients and quadrupole couplings", "method": {"name": "r²SCAN", "program": "dft", "known_error": "In our tests on 74 crystals, 83 quadrupole couplings of various elements lay typically 10% from the measured ones, and within 25% four times in five, though small ones can be far off."}, "notes": ["The gradients are for atoms at rest. Vzz is the tensor's principal value of largest size. A coupling is the size of eQVzz/h, for the isotope's tabulated quadrupole moment Q (Stone, IAEA, INDC(NDS)-0833, 2021). A site's number counts its element's sites in the structure's order.", "The remaining notes are on the crystal's structure and ground state.", "The gap of a halide in r²SCAN is typically 25 to 35% too narrow, by our tests."], "caution": "Some of these results are doubtful; see the notes after them.", "values": {"sites": {"Ba": {"Vzz_1e21_V_per_m2": -1.61, "asymmetry": 0.14, "Vzz_axis": "along b", "isotope": "137Ba", "quadrupole_coupling_size_MHz": 9.2, "highest_NQR_line_MHz": 4.61}, "Sr": {"Vzz_1e21_V_per_m2": -1.14, "asymmetry": 0.66, "isotope": "87Sr", "quadrupole_coupling_size_MHz": 8.41, "highest_NQR_line_MHz": 1.35}, "F1": {"Vzz_1e21_V_per_m2": 0.64, "asymmetry": 1.0}, "F2": {"Vzz_1e21_V_per_m2": 0.46, "asymmetry": 0.43}}}, "structure": {"cell": {"a": 4.285, "b": 6.078, "c": 12.823}, "sites": [["Ba", "4i", 0, 0, 0.3352], ["Sr", "2a", 0, 0, 0], ["F", "4h", 0, 0.2662, 0.5], ["F", "8l", 0, 0.2416, 0.1601]], "relaxed_in": "r²SCAN", "starting_structure": "a calculated one from the Alexandria database"}, "ground_state": {"method": "r²SCAN", "program": "dft", "energy_above_hull_meV_per_atom": 12, "magnetic_order": "none"}, "notes_on_the_results": {"notes": ["Where the asymmetry is near 1, Vzz's sign and axis say little."]}, "run_times": {"this_property": ["r²SCAN single point with electric field gradients (9 atoms, 240 k-points): 7 s on 4 vCPUs (AMD EPYC)."]}}